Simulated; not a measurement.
{"formula": "K2TiO3", "space_group": "Cmcm", "property": "point defect", "of": {"defect": "Ba on K's site"}, "method": {"name": "r²SCAN supercell at one k-point, searched from several starting structures in PBEsol, relaxed in VASP, given its energies by single points in our DFT code, corrected for its size, and set against HSE06's band edges", "program": "VASP 6.6.1 for the supercells' structures, with our DFT code for their energies, our DFT code for the band edges and the permittivity, and pydefect 0.10.1 for the correction", "known_error": "Twenty donors' levels were 0.15 eV from measured ones on average, but the seven deeper than 0.1 eV were 0.4 off and the worst 1.4; formation energies were 0.5 eV off for Schottky and Frenkel pairs, nearly all in halides, and a like calculation of neutral oxygen vacancies was 0.8 eV off. All those tests but the oxygen vacancies' had VASP's energies for the supercells, and not our DFT code's. The cells weren't relaxed again in our DFT code, which would usually change the energies only slightly. A capture's relaxation and emission peak are more sensitive to that."}, "notes": ["Charges from +1 to −1 were calculated, in a supercell of 72 atoms whose images lie 10.0 Å apart. There, at one mean-value k-point, away from Γ, VASP relaxed ten defect structures with PBEsol, and then, with r²SCAN, the best at each charge that the defect held. A relaxation stops, often at its first step in the second functional, once it is predicted to gain under 4 meV more in the first or 8 meV in the second, and that gain is counted. One that runs out of steps may have up to 50 meV left. The size correction (after Kumagai and Oba) uses a static permittivity of 7 to 24 by axis.", "Only the nearest neighbours are listed, so longer bonds may be left out. In such a compound of Ti, HSE06's gap may be too wide as well as too narrow, and the levels' depths err with it. The edges' error also passes into the formation energies of charged states, and of those with a shallow or localised carrier.", "The remaining notes are on the crystal's structure and ground state.", "In a wide-gap oxide of Ti, V, Nb, Ta, Mo or W, the gap in r²SCAN is typically 0 to 15% below the measured edge of absorption, by our tests."], "caution": "Some of these results are doubtful; see the notes after them.", "structure": {"cell": {"a": 10.029, "b": 6.955, "c": 5.446}, "sites": [["K", "8g", 0.1624, 0.1482, 0.25], ["Ti", "4c", 0, 0.5852, 0.25], ["O", "4c", 0, 0.8379, 0.25], ["O", "8e", 0.3737, 0, 0]], "relaxed_in": "r²SCAN", "starting_structure": "a calculated one from the Materials Project"}, "values": {"host_band_gap_eV": 5.19, "stable_charges": [1, 0], "further_charges_may_be_stable": true, "transition_levels": [{"charges": "+1/0", "above_valence_band_eV": 4.19, "below_conduction_band_eV": 1.0, "kind": "electron localised at the defect"}], "formation_energy_with_fermi_level_at_valence_band_top_eV": {"+1": -3.6, "0": 0.59}, "formation_energy_with_fermi_level_in_mid_gap_eV": -1.0, "growth_for_these_energies": {"favours_the_defect": "most", "chemical_potentials_from_elements_at_0_K_eV": {"Ba": -1.11, "K": 0.0}, "in_equilibrium_with": ["elemental K", "solid BaTiO₃ from the Materials Project"]}, "unpaired_electrons": {"+1": 0, "0": 1}, "capture_of_a_carrier": {"charge_before": 0, "captures": "hole", "zero_phonon_line_eV": 4.19, "relaxation_energy_eV": 0.96, "mean_phonon_energy_meV": 74, "huang_rhys_factor": 13.1, "classical_barrier_to_nonradiative_capture_eV": 2.71, "emission_peak_if_radiative_eV": 3.23, "emission_width_at_300_K_eV": 0.66}}, "ground_state": {"method": "r²SCAN", "program": "our DFT code", "energy_above_hull_meV_per_atom": 0, "magnetic_order": "none"}, "notes_on_the_results": {"notes": ["Aligned by the mean electrostatic potential, HSE06's valence-band top lies 0.69 eV below r²SCAN's, and its conduction-band bottom 0.54 eV above r²SCAN's, whose gap is 3.96 eV with the supercell's settings. Unless it is said below, a deep level stays put while those edges move, so its depth changes by that edge's shift.", "The formation energies and levels are from single points in our DFT code with r²SCAN, at the same k-point, on the structures that VASP relaxed: the perfect cell's and the defect's at charges of +1 and 0, and also as the trapped electron distorts it. The elements' energies are our DFT code's too, as the chemical potentials are. The structures, the spins, the orbitals that decide which states count and the relaxation that follows a capture are VASP's. So are r²SCAN's own gap and band edges above, and the energy by which the perfect crystal traps a carrier, which therefore compares only roughly with the energies here.", "At the level (+1/0) the electron is localised on a single Ti (one with 5 O neighbours). Its energy is taken from the orbital that it fills, in the distorted cell with that orbital empty, since r²SCAN would spread it out, and moves with the conduction-band bottom from r²SCAN to HSE06. It isn't known whether the defect can turn negative, since no starting structure put a second electron into the first one's distortion.", "At a charge of +1, it has 7 O at 2.62 to 2.98 Å and 1 K at 3.35 Å, where K had 7 O at 2.70 to 3.17 Å and 1 K at 3.26 Å. At a charge of 0 the defect has the localised electron. 73% of its orbital is on one Ti. The Ti's 5 bonds to O, of 1.76 to 1.97 Å, lengthen by between 0.03 and 0.09 Å.", "At a charge of 0 the defect can capture a hole from the valence-band top, which frees 4.19 eV. The atoms then move, by 1.4 amu^½ Å in mass-weighted distance, and give 0.96 eV to phonons, so the emission peaks at 3.23 eV. Of that relaxation, 0.40 eV is the correction for the cell's size, mostly for the ions' polarisation beyond it. The motion and its forces are only those within the cell. By the forces that set off that motion, the phonons' mean energy is 74 meV, and so the Huang–Rhys factor is 13. That makes the band 0.63 eV wide at half its height in the cold, and 0.66 eV at 300 K. The two states' parabolas cross 2.7 eV up, which is the classical barrier to capture without light. Any error in HSE06's gap passes into these energies. Stiff modes rule the phonons' mean energy, so the Huang–Rhys factor is a lower bound. The hole is taken from its band's edge, though by this method it first traps itself in this crystal, by 0.72 eV, which would lower the zero-phonon line by as much. In our tests in GaN, this method's emission peaks were 0.15 to 0.9 eV too low.", "At a charge of −1 the extra electrons spread widely from each of the search's usual starting structures that settled in PBEsol, whose conduction band lies too low. So four distorted starting structures were relaxed again at a k-point where that band lies 0.22 eV higher. None gave a settled structure with those electrons localised in the gap. A DX centre isn't ruled out.", "By this method an electron also traps itself in the perfect crystal, by 0.59 eV, so no more than the rest of its depth binds it to the defect.", "O₂ is taken as no richer than at 1000 K and 1 bar, and all else is at 0 K. With the Fermi level less than 3.60 eV above the valence-band top its energy is below zero, so it would form until it had pushed the Fermi level back."]}, "run_times": {"this_property": ["Our DFT code, r²SCAN single point (12 atoms, 75 k-points): 8 s on 4 vCPUs (AMD EPYC).", "Our DFT code, HSE06 single point with band energies (12 atoms, 36 k-points, bands at 2 k-points): 36 s on 16 vCPUs (AMD EPYC).", "Our DFT code, r²SCAN single point with band energies (12 atoms, 90 k-points, bands at 4 k-points): 8 s on 4 vCPUs (AMD EPYC).", "Our DFT code, r²SCAN DFPT Γ-point phonons, permittivity and Born charges with their ground state (12 atoms, 75 k-points, further k-points of its own for the field's response): 27 s on 16 vCPUs (AMD EPYC).", "pydefect, finite-size charge corrections, 16 runs: 2 to 4 s each on 4 vCPUs, summing to 42 s.", "Our DFT code, r²SCAN single point, 4 runs (72 atoms, 1 k-point): from 54 s to 3.2 min (spin-polarised) on 4 vCPUs (Intel Xeon), summing to 7.6 min.", "Our DFT code, r²SCAN single point with band energies (12 atoms, 90 k-points, bands at 16 k-points): 28 s on 4 vCPUs (Intel Xeon).", "Its runs, timed or not, include those on the perfect crystal, and any on an element, but not those behind its hull of competing phases."]}}